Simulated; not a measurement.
{"series": "V on Ge's site in different crystals, at a charge of −1, as a scatterer of heat", "what_changes": "the host, in order of its own conductivity", "about": "These values are gathered from the members' own records, and the series may have further members that aren't given here. A pair of members is compared in the methods that have both. The methods disagree on it if two put it in opposite orders, each by more than any stated margin, and it's otherwise too close to tell if one is within that margin. Signs are counted likewise. A percentage is null where the mean size is within the margin. Agreement between methods doesn't show that they're right.", "quantities": [{"quantity": "the thermal resistivity that 1e20 defects per cm³ add at 300 K, in m K/kW", "methods_and_checks": ["Each value is from VASP's force constants in that method, our T-matrix for one defect, and phono3py's Boltzmann equation, with our own sum over the three lowest branches. HSE06 and PBEsol take part of their force constants from r²SCAN, so the three aren't independent. Scattering by free carriers is left out, and for dopants that give them the measured added resistivity is typically four times r²SCAN's. For other impurities r²SCAN's is typically off by a factor of 1.6, either way. Both missed our pass mark of 1.5. Defects nearly always lower the conductivity, so the tally of signs says little here."], "members": [{"member": "Ge", "r²SCAN": 9.94, "HSE06": 10.3, "PBEsol": 13.8}, {"member": "ordered SiGe", "r²SCAN": 9.97, "HSE06": 9.89, "PBEsol": 12.3}], "agreement": {"all methods": {"on_each_member's_sign": {"agree": 2, "disagree": 0}, "on_each_pair's_order": {"agree": 0, "disagree": 1}}, "HSE06 against r²SCAN": {"on_each_member's_sign": {"agree": 2, "disagree": 0}, "on_each_pair's_order": {"agree": 0, "disagree": 1}, "mean_difference": 0.14, "mean_absolute_difference_as_percent_of_the_mean_size": 2.2, "mean_absolute_difference_in_changes_between_members_as_percent_of_their_mean_size": 1466.7}, "PBEsol against r²SCAN": {"on_each_member's_sign": {"agree": 2, "disagree": 0}, "on_each_pair's_order": {"agree": 0, "disagree": 1}, "mean_difference": 3.1, "mean_absolute_difference_as_percent_of_the_mean_size": 31.1, "mean_absolute_difference_in_changes_between_members_as_percent_of_their_mean_size": 5100.0}}}, {"quantity": "the fall in the conductivity, as a mean over directions, at 300 K with 1e20 defects per cm³, in per cent", "methods_and_checks": ["Each value is from VASP's force constants in that method, our T-matrix for one defect, and phono3py's Boltzmann equation, with our own sum over the three lowest branches. HSE06 and PBEsol take part of their force constants from r²SCAN, so the three aren't independent. Scattering by free carriers is left out, and for dopants that give them the measured added resistivity is typically four times r²SCAN's. For other impurities r²SCAN's is typically off by a factor of 1.6, either way. Both missed our pass mark of 1.5. Defects nearly always lower the conductivity, so the tally of signs says little here."], "members": [{"member": "Ge", "r²SCAN": 36.5, "HSE06": 39.5, "PBEsol": 40.1}, {"member": "ordered SiGe", "r²SCAN": 56.0, "HSE06": 56.9, "PBEsol": 56.9}], "agreement": {"margin": 1.0, "all methods": {"on_each_member's_sign": {"agree": 2, "disagree": 0}, "on_each_pair's_order": {"agree": 1, "disagree": 0}}, "HSE06 against r²SCAN": {"on_each_member's_sign": {"agree": 2, "disagree": 0}, "on_each_pair's_order": {"agree": 1, "disagree": 0}, "mean_difference": 1.95, "mean_absolute_difference_as_percent_of_the_mean_size": 4.2, "mean_absolute_difference_in_changes_between_members_as_percent_of_their_mean_size": 10.8}, "PBEsol against r²SCAN": {"on_each_member's_sign": {"agree": 2, "disagree": 0}, "on_each_pair's_order": {"agree": 1, "disagree": 0}, "mean_difference": 2.25, "mean_absolute_difference_as_percent_of_the_mean_size": 4.9, "mean_absolute_difference_in_changes_between_members_as_percent_of_their_mean_size": 13.8}}}, {"quantity": "the guest's mean stiffness against being moved alone, as a change in per cent from that of the atom that it replaces", "methods_and_checks": ["Each value is from VASP's force constants in that method, our T-matrix for one defect, and phono3py's Boltzmann equation, with our own sum over the three lowest branches. HSE06 and PBEsol take part of their force constants from r²SCAN, so the three aren't independent. Scattering by free carriers is left out, and for dopants that give them the measured added resistivity is typically four times r²SCAN's. For other impurities r²SCAN's is typically off by a factor of 1.6, either way. Both missed our pass mark of 1.5."], "members": [{"member": "Ge", "r²SCAN": 2.0, "HSE06": -2.0, "PBEsol": 6.0}, {"member": "ordered SiGe", "r²SCAN": -3.0, "HSE06": -7.0, "PBEsol": 0.0}], "agreement": {"margin": 2.0, "all methods": {"on_each_member's_sign": {"agree": 0, "disagree": 0, "too_close_to_tell": 2}, "on_each_pair's_order": {"agree": 1, "disagree": 0}}, "HSE06 against r²SCAN": {"on_each_member's_sign": {"agree": 1, "disagree": 0, "too_close_to_tell": 1}, "on_each_pair's_order": {"agree": 1, "disagree": 0}, "mean_difference": -4.0, "mean_absolute_difference_as_percent_of_the_mean_size": 160.0, "mean_absolute_difference_in_changes_between_members_as_percent_of_their_mean_size": 0.0}, "PBEsol against r²SCAN": {"on_each_member's_sign": {"agree": 0, "disagree": 0, "too_close_to_tell": 2}, "on_each_pair's_order": {"agree": 1, "disagree": 0}, "mean_difference": 3.5, "mean_absolute_difference_as_percent_of_the_mean_size": 140.0, "mean_absolute_difference_in_changes_between_members_as_percent_of_their_mean_size": 20.0}}}]}